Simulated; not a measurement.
{"series": "Wet etching by HF, with 3 further water molecules: Ge–OH, with H or GeH₃ on the centre", "what_changes": "the number of GeH₃ groups on the centre", "about": "These values are gathered from the members' own records, and the series may have further members that aren't given here. A pair of members is compared in the methods that have both. The methods disagree on it if two put it in opposite orders, each by more than any stated margin, and it's otherwise too close to tell if one is within that margin. Signs are counted likewise. A percentage is null where the mean size is within the margin. Agreement between methods doesn't show that they're right.", "quantities": [{"quantity": "the free-energy barrier at 25 °C, in kJ/mol, as the largest rise from the separate reactants, their complex or an intermediate", "methods_and_checks": ["Each cluster is a free molecule, whose name gives the bond that breaks after a dash, or as atoms 1 and 2 of its SMILES, and one step's rate isn't a film's etch rate. The functionals' values are def2-TZVPD single points by PySCF 2.15.1, in SMD water unless another continuum is named, on B3LYP-D4's structures, which a learned potential proposed, and with B3LYP-D4's vibrations. Any CCSD(T) is Psi4 1.11's DLPNO, with MP2's correction to the basis limit and ωB97M-V's solvation. The separate reactants are the cluster alone, and the etchant with its waters, each at 1 mol/L but for water, which is pure. Every method's barrier is along the path whose top is the lowest found by ωB97M-V, though it may start from a minimum beside that path, and every method's highest free energy is on that same path, which needn't be the lowest by the other methods. These calculations missed their check against measurements. ωB97M-V's barriers are 13 kJ/mol (17%) off on average for molecules in water, and order 49 of 53 clearly different pairs rightly, but its differences are about as far off as the measured ones are large. Against films' etch rates it's 27 kJ/mol (30%) off for Si, Ge and their compounds, and 44 (54%) too low for metals' oxides. It orders only 24 of 35 clear pairs of films rightly, and wrongly makes nitride faster than silica in dilute HF, and Ge slower than Si in H₂O₂."], "members": [{"member": "GeH₃–OH", "note": "Associative.", "ωB97M-V": 65.9, "PBE0-D3(BJ)": 62.5, "r²SCAN-D4": 54.1, "LC-ωPBE-D3(BJ)": 65.0, "CCSD(T)": 84.2, "ωB97M-V in C-PCM": 69.7}, {"member": "GeH₂(GeH₃)–OH", "note": "Associative.", "ωB97M-V": 66.1, "PBE0-D3(BJ)": 64.0, "r²SCAN-D4": 53.9, "LC-ωPBE-D3(BJ)": 64.7, "ωB97M-V in C-PCM": 70.9}, {"member": "GeH(GeH₃)₂–OH", "note": "Associative.", "ωB97M-V": 65.6, "PBE0-D3(BJ)": 64.8, "r²SCAN-D4": 54.7, "LC-ωPBE-D3(BJ)": 64.0, "ωB97M-V in C-PCM": 71.0}, {"member": "Ge(GeH₃)₃–OH", "note": "Direct.", "ωB97M-V": 74.5, "PBE0-D3(BJ)": 77.1, "r²SCAN-D4": 65.4, "LC-ωPBE-D3(BJ)": 74.4, "ωB97M-V in C-PCM": 83.6}], "agreement": {"margin": 4.0, "all methods": {"on_each_member's_sign": {"agree": 4, "disagree": 0}, "on_each_pair's_order": {"agree": 3, "disagree": 0, "too_close_to_tell": 3}}, "PBE0-D3(BJ) against ωB97M-V": {"on_each_member's_sign": {"agree": 4, "disagree": 0}, "on_each_pair's_order": {"agree": 3, "disagree": 0, "too_close_to_tell": 3}, "mean_difference": -0.925, "mean_absolute_difference_as_percent_of_the_mean_size": 3.3, "mean_absolute_difference_in_changes_between_members_as_percent_of_their_mean_size": 71.7}, "r²SCAN-D4 against ωB97M-V": {"on_each_member's_sign": {"agree": 4, "disagree": 0}, "on_each_pair's_order": {"agree": 3, "disagree": 0, "too_close_to_tell": 3}, "mean_difference": -11.0, "mean_absolute_difference_as_percent_of_the_mean_size": 16.2, "mean_absolute_difference_in_changes_between_members_as_percent_of_their_mean_size": 37.9}, "LC-ωPBE-D3(BJ) against ωB97M-V": {"on_each_member's_sign": {"agree": 4, "disagree": 0}, "on_each_pair's_order": {"agree": 3, "disagree": 0, "too_close_to_tell": 3}, "mean_difference": -1.0, "mean_absolute_difference_as_percent_of_the_mean_size": 1.5, "mean_absolute_difference_in_changes_between_members_as_percent_of_their_mean_size": 18.6}, "ωB97M-V in C-PCM against ωB97M-V": {"on_each_member's_sign": {"agree": 4, "disagree": 0}, "on_each_pair's_order": {"agree": 3, "disagree": 0, "too_close_to_tell": 3}, "mean_difference": 5.78, "mean_absolute_difference_as_percent_of_the_mean_size": 8.5, "mean_absolute_difference_in_changes_between_members_as_percent_of_their_mean_size": 61.3}}}, {"quantity": "the path's highest free energy above the separate reactants at 25 °C, in kJ/mol", "methods_and_checks": ["Each cluster is a free molecule, whose name gives the bond that breaks after a dash, or as atoms 1 and 2 of its SMILES, and one step's rate isn't a film's etch rate. The functionals' values are def2-TZVPD single points by PySCF 2.15.1, in SMD water unless another continuum is named, on B3LYP-D4's structures, which a learned potential proposed, and with B3LYP-D4's vibrations. Any CCSD(T) is Psi4 1.11's DLPNO, with MP2's correction to the basis limit and ωB97M-V's solvation. The separate reactants are the cluster alone, and the etchant with its waters, each at 1 mol/L but for water, which is pure. Every method's barrier is along the path whose top is the lowest found by ωB97M-V, though it may start from a minimum beside that path, and every method's highest free energy is on that same path, which needn't be the lowest by the other methods. These calculations missed their check against measurements. ωB97M-V's barriers are 13 kJ/mol (17%) off on average for molecules in water, and order 49 of 53 clearly different pairs rightly, but its differences are about as far off as the measured ones are large. Against films' etch rates it's 27 kJ/mol (30%) off for Si, Ge and their compounds, and 44 (54%) too low for metals' oxides. It orders only 24 of 35 clear pairs of films rightly, and wrongly makes nitride faster than silica in dilute HF, and Ge slower than Si in H₂O₂."], "members": [{"member": "GeH₃–OH", "ωB97M-V": 65.9, "PBE0-D3(BJ)": 62.5, "r²SCAN-D4": 54.1, "LC-ωPBE-D3(BJ)": 65.0, "CCSD(T)": 84.2, "ωB97M-V in C-PCM": 69.7}, {"member": "GeH₂(GeH₃)–OH", "ωB97M-V": 66.1, "PBE0-D3(BJ)": 64.0, "r²SCAN-D4": 53.9, "LC-ωPBE-D3(BJ)": 64.7, "ωB97M-V in C-PCM": 70.9}, {"member": "GeH(GeH₃)₂–OH", "ωB97M-V": 65.6, "PBE0-D3(BJ)": 64.8, "r²SCAN-D4": 54.7, "LC-ωPBE-D3(BJ)": 64.0, "ωB97M-V in C-PCM": 71.0}, {"member": "Ge(GeH₃)₃–OH", "ωB97M-V": 74.5, "PBE0-D3(BJ)": 77.1, "r²SCAN-D4": 65.4, "LC-ωPBE-D3(BJ)": 74.4, "ωB97M-V in C-PCM": 83.6}], "agreement": {"margin": 4.0, "all methods": {"on_each_member's_sign": {"agree": 4, "disagree": 0}, "on_each_pair's_order": {"agree": 3, "disagree": 0, "too_close_to_tell": 3}}, "PBE0-D3(BJ) against ωB97M-V": {"on_each_member's_sign": {"agree": 4, "disagree": 0}, "on_each_pair's_order": {"agree": 3, "disagree": 0, "too_close_to_tell": 3}, "mean_difference": -0.925, "mean_absolute_difference_as_percent_of_the_mean_size": 3.3, "mean_absolute_difference_in_changes_between_members_as_percent_of_their_mean_size": 71.7}, "r²SCAN-D4 against ωB97M-V": {"on_each_member's_sign": {"agree": 4, "disagree": 0}, "on_each_pair's_order": {"agree": 3, "disagree": 0, "too_close_to_tell": 3}, "mean_difference": -11.0, "mean_absolute_difference_as_percent_of_the_mean_size": 16.2, "mean_absolute_difference_in_changes_between_members_as_percent_of_their_mean_size": 37.9}, "LC-ωPBE-D3(BJ) against ωB97M-V": {"on_each_member's_sign": {"agree": 4, "disagree": 0}, "on_each_pair's_order": {"agree": 3, "disagree": 0, "too_close_to_tell": 3}, "mean_difference": -1.0, "mean_absolute_difference_as_percent_of_the_mean_size": 1.5, "mean_absolute_difference_in_changes_between_members_as_percent_of_their_mean_size": 18.6}, "ωB97M-V in C-PCM against ωB97M-V": {"on_each_member's_sign": {"agree": 4, "disagree": 0}, "on_each_pair's_order": {"agree": 3, "disagree": 0, "too_close_to_tell": 3}, "mean_difference": 5.78, "mean_absolute_difference_as_percent_of_the_mean_size": 8.5, "mean_absolute_difference_in_changes_between_members_as_percent_of_their_mean_size": 61.3}}}, {"quantity": "the free energy of the whole reaction with the neutral reagent, between separate molecules with no explicit water at 25 °C, in kJ/mol", "methods_and_checks": ["Each cluster is a free molecule, whose name gives the bond that breaks after a dash, or as atoms 1 and 2 of its SMILES, and one step's rate isn't a film's etch rate. The functionals' values are def2-TZVPD single points by PySCF 2.15.1, in SMD water unless another continuum is named, on B3LYP-D4's structures, which a learned potential proposed, and with B3LYP-D4's vibrations. Any CCSD(T) is Psi4 1.11's DLPNO, with MP2's correction to the basis limit and ωB97M-V's solvation. The separate reactants are the cluster alone, and the etchant with its waters, each at 1 mol/L but for water, which is pure.", "Against eight measured equilibria, ωB97M-V's net reactions are 28 kJ/mol (109%) too favourable for the four in which HF replaces a borate's OH, and 6 (47%) off on average for the rest.", "Against the NBS tables (Wagman et al., J. Phys. Chem. Ref. Data 11, Suppl. 2, 1982), ωB97M-V in SMD hydrates a lone HF 14 kJ/mol (43%) too weakly, and a water 4 kJ/mol (16%) too strongly, which by itself makes the side with HF too high."], "members": [{"member": "GeH₃–OH", "ωB97M-V": -31.8, "PBE0-D3(BJ)": -29.4, "r²SCAN-D4": -32.0, "LC-ωPBE-D3(BJ)": -31.5, "CCSD(T)": -27.8, "ωB97M-V in C-PCM": -27.9}, {"member": "GeH₂(GeH₃)–OH", "ωB97M-V": -34.3, "PBE0-D3(BJ)": -31.3, "r²SCAN-D4": -33.8, "LC-ωPBE-D3(BJ)": -33.4, "CCSD(T)": -29.6, "ωB97M-V in C-PCM": -30.1}, {"member": "GeH(GeH₃)₂–OH", "ωB97M-V": -33.6, "PBE0-D3(BJ)": -30.3, "r²SCAN-D4": -32.9, "LC-ωPBE-D3(BJ)": -32.4, "CCSD(T)": -28.6, "ωB97M-V in C-PCM": -29.6}, {"member": "Ge(GeH₃)₃–OH", "ωB97M-V": -33.4, "PBE0-D3(BJ)": -30.2, "r²SCAN-D4": -33.3, "LC-ωPBE-D3(BJ)": -31.9, "CCSD(T)": -28.2, "ωB97M-V in C-PCM": -28.9}], "agreement": {"margin": 4.0, "all methods": {"on_each_member's_sign": {"agree": 4, "disagree": 0}, "on_each_pair's_order": {"agree": 0, "disagree": 0, "too_close_to_tell": 6}}, "PBE0-D3(BJ) against ωB97M-V": {"on_each_member's_sign": {"agree": 4, "disagree": 0}, "on_each_pair's_order": {"agree": 0, "disagree": 0, "too_close_to_tell": 6}, "mean_difference": 2.97, "mean_absolute_difference_as_percent_of_the_mean_size": 8.9, "mean_absolute_difference_in_changes_between_members_as_percent_of_their_mean_size": null}, "r²SCAN-D4 against ωB97M-V": {"on_each_member's_sign": {"agree": 4, "disagree": 0}, "on_each_pair's_order": {"agree": 0, "disagree": 0, "too_close_to_tell": 6}, "mean_difference": 0.275, "mean_absolute_difference_as_percent_of_the_mean_size": 1.1, "mean_absolute_difference_in_changes_between_members_as_percent_of_their_mean_size": null}, "LC-ωPBE-D3(BJ) against ωB97M-V": {"on_each_member's_sign": {"agree": 4, "disagree": 0}, "on_each_pair's_order": {"agree": 0, "disagree": 0, "too_close_to_tell": 6}, "mean_difference": 0.975, "mean_absolute_difference_as_percent_of_the_mean_size": 2.9, "mean_absolute_difference_in_changes_between_members_as_percent_of_their_mean_size": null}, "CCSD(T) against ωB97M-V": {"on_each_member's_sign": {"agree": 4, "disagree": 0}, "on_each_pair's_order": {"agree": 0, "disagree": 0, "too_close_to_tell": 6}, "mean_difference": 4.72, "mean_absolute_difference_as_percent_of_the_mean_size": 14.2, "mean_absolute_difference_in_changes_between_members_as_percent_of_their_mean_size": null}, "ωB97M-V in C-PCM against ωB97M-V": {"on_each_member's_sign": {"agree": 4, "disagree": 0}, "on_each_pair's_order": {"agree": 0, "disagree": 0, "too_close_to_tell": 6}, "mean_difference": 4.15, "mean_absolute_difference_as_percent_of_the_mean_size": 12.5, "mean_absolute_difference_in_changes_between_members_as_percent_of_their_mean_size": null}}}]}